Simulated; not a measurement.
{"material": "amorphous SiO₂/largely crystalline HfO₂ with an oxide layer of Zr, at 3.6×10¹⁴ cations/cm²", "family": "thinner and thicker dipole layers between amorphous silica and largely crystalline hafnia", "design": {"dopant": "Zr", "codopant": null, "share": 50, "cations": 4}, "added_cations_1e14_per_cm2": {"Zr": 3.63}, "method": "Learned potentials made this structure. NEP89 quenched the two films, and PET-MAD relaxed them, and then, with every mass set to 25 u, melted the middle of the stack at 5000 K, held it at 3200 K for 4.5 ps, cooled it to 1400 K in 9 ps and then to 100 K, and relaxed it. r²SCAN at 500 eV (PAW, Γ point, dipole correction) then relaxed it for up to 12 steps, towards 0.12 eV/Å. Atoms tagged 0 stayed where the potentials put them, and those tagged 2 moved as one body. The undoped stacks' and crystalline oxides' values were calculated beforehand in the DFT code, with the same PAW files. A threshold shift is the vacuum step of a blank, which is the same stack with a layer of HfO₂, less this stack's. The blank's layer has as many cations as this one. What HSE06 adds to the blank is taken from a blank with eight. No cell was tested for whether bonds still join the silica to the hafnia.", "check_against_measurements": "At this dose the method failed its check. With La, Al and Y, mean shifts from the blank were 0.165 V off, where predicting no shift gives 0.166, though the three came out in the measured order. From the stack with no layer, which wasn't the check's zero, they were 0.05 V off. The measured values were interpolated or scaled from other doses, and the other elements and quantities are unchecked at this one. No measured shift was compared for Zr.", "limits": "There is no silicon channel, gate metal or fixed charge, and the layer was put at the interface by hand. The potentials have no explicit long-range electrostatics. PET-MAD's energies favour large dipoles more than r²SCAN's do, so it probably exaggerates differences between layers. The slab's free faces can set its gap. The melt's height is fixed by an assumed volume for each oxide, which the added thickness mostly repeats.", "note": "This is one small glass. Its step scatters from glass to glass by 0.6 to 1.2 V, depending on the layer, so only the mean of many is a prediction. A state's shares are as the DFT code divides it among the atoms, and another division would give other shares.", "zero_of_the_shifts": "The blank only adds HfO₂ to HfO₂, which should shift nothing, yet its vacuum step lies 0.21 ± 0.05 V from that of the stack with no layer, for an unknown cause. So the zero of these shifts is unsure by about that much, and those from the blank were mostly more negative than the measured ones. This layer's mean shift is negative from the blank and positive from the stack with no layer, so the calculation doesn't show which way it moves a threshold.", "threshold_shift_of_all_cells_V": {"mean": -0.005, "standard_error": 0.066, "cells": 126, "mean_from_the_stack_with_no_layer": 0.207}, "r2SCAN": {"vacuum_step_hafnia_less_silica_eV": -1.064, "slab_gap_eV": 4.094, "highest_filled_state_shares": {"O": 0.95, "Si": 0.0, "Hf": 0.05, "Zr": 0.0}, "lowest_empty_state_shares": {"O": 0.33, "Si": 0.01, "Hf": 0.15, "Zr": 0.51}, "threshold_shift_V": -0.603, "largest_force_left_eV_per_angstrom": 0.172, "dopants": {"Zr": {"effective_coordination_number": 5.54, "oxygen_bond_angstrom": 2.111, "share_of_its_oxygens_on_Si": 0.33, "share_of_its_oxygens_on_Hf": 0.67}}, "Si_O_Si_bridges": 40, "oxygens_on_one_Si": 16, "O_O_bonds": 0}, "structure_from_the_learned_potentials": {"cell_angstrom": [10.5, 10.5, 28.0], "elements": "O O O Si O O Si O O Si Si Si O O Si Si O Si O Si O Si Si Si O O Si O Si O O O Si Si O O Si O O Si O O Si O O O O O O O O O O Si O Si Si O O Si O O O O O O O O Si O O O O O O O Hf Hf Hf Hf Hf Hf O Hf O Hf O O O O Hf O Hf O O O Hf O O Hf O O O O O O Hf Hf O O O O Hf Hf O O O O O O O O O O Hf O O O O O Hf Hf Hf Hf O Hf O Hf O O O O O Hf Zr O O O O O O O Zr O Zr Zr", "tags": "100100001000001110111101111100100010100001000010111100110001100001110101211222212111111212221122221122111111212121212111212221212211222212121221111111111111", "positions_angstrom": [[8.436, 9.751, 16.839], [1.394, 6.51, 7.543], [8.62, 4.161, 5.285], [0.928, 5.759, 10.798], [8.257, 10.079, 8.825], [5.277, 7.773, 5.757], [3.845, 8.242, 6.325], [9.301, 0.424, 6.724], [4.42, 5.968, 9.78], [4.896, 7.31, 9.036], [1.675, 0.043, 8.911], [8.517, 4.153, 8.413], [9.757, 8.275, 7.457], [2.667, 0.768, 7.874], [7.275, 9.432, 10.112], [6.935, 1.872, 11.166], [1.209, 3.618, 13.869], [6.628, 7.547, 6.611], [2.099, 4.819, 10.146], [1.392, 10.343, 12.031], [4.123, 3.031, 10.076], [1.808, 6.039, 16.326], [4.367, 3.67, 6.328], [3.711, 9.204, 13.926], [8.31, 8.502, 11.0], [10.164, 4.797, 11.476], [8.52, 4.43, 11.319], [10.442, 9.557, 12.243], [2.022, 5.938, 6.16], [6.277, 7.185, 8.178], [7.978, 8.656, 13.62], [3.202, 4.806, 6.194], [3.911, 0.792, 6.863], [8.727, 9.536, 7.375], [6.521, 2.338, 9.662], [3.847, 7.892, 7.929], [9.15, 8.563, 12.405], [3.892, 2.138, 5.905], [4.679, 3.568, 7.917], [0.535, 7.675, 8.263], [0.061, 2.708, 6.454], [8.223, 2.826, 11.573], [7.195, 4.681, 5.956], [7.486, 8.92, 6.543], [1.434, 8.998, 8.507], [0.747, 5.16, 5.443], [0.436, 6.431, 15.462], [3.81, 9.864, 6.083], [0.345, 6.904, 9.766], [5.768, 8.648, 9.939], [5.151, 10.0, 13.844], [1.256, 1.366, 12.561], [7.202, 4.192, 7.494], [10.064, 4.243, 6.105], [7.504, 5.335, 12.157], [3.701, 4.577, 10.486], [5.148, 2.332, 8.846], [7.341, 6.294, 5.895], [0.371, 0.977, 8.71], [1.592, 2.062, 13.985], [1.93, 10.475, 10.499], [2.702, 7.331, 5.571], [9.688, 4.899, 7.556], [8.979, 2.593, 8.53], [5.714, 4.137, 5.478], [1.552, 6.23, 12.229], [4.044, 4.774, 12.066], [8.24, 4.85, 9.794], [9.943, 1.676, 7.578], [2.782, 5.548, 15.13], [5.21, 1.019, 7.859], [2.599, 9.646, 12.824], [9.953, 0.902, 22.715], [5.52, 0.248, 16.369], [1.258, 1.843, 17.56], [1.204, 3.296, 20.699], [2.957, 4.713, 21.18], [1.204, 2.05, 22.286], [8.21, 7.295, 22.29], [0.395, 5.397, 13.653], [6.456, 4.714, 21.179], [8.01, 3.121, 18.571], [5.777, 2.104, 12.268], [9.519, 5.899, 17.202], [8.328, 6.644, 15.71], [1.436, 8.612, 18.452], [9.962, 9.841, 19.06], [8.215, 8.544, 20.707], [4.024, 7.665, 13.545], [1.206, 5.823, 20.899], [9.957, 9.959, 21.193], [1.208, 8.545, 20.706], [0.995, 3.436, 18.645], [10.165, 7.48, 18.198], [9.96, 8.591, 22.669], [2.955, 8.593, 22.663], [8.205, 2.048, 22.285], [2.954, 3.346, 22.655], [9.76, 2.056, 18.97], [4.714, 3.6, 18.468], [9.954, 3.344, 22.66], [4.705, 0.575, 20.896], [6.082, 8.059, 16.234], [7.709, 6.773, 18.156], [6.582, 9.712, 19.036], [4.858, 5.026, 17.12], [6.421, 6.14, 16.688], [4.177, 5.788, 13.75], [4.707, 5.827, 20.891], [0.998, 4.836, 17.13], [6.453, 3.344, 22.65], [3.122, 9.879, 18.801], [2.954, 9.961, 21.189], [7.856, 6.413, 13.803], [2.96, 6.15, 22.708], [6.25, 2.002, 18.597], [8.208, 0.571, 20.9], [2.292, 7.161, 17.366], [7.352, 1.085, 14.459], [9.741, 4.602, 18.937], [2.955, 0.905, 22.711], [9.632, 7.054, 12.875], [1.203, 0.573, 20.902], [4.703, 3.301, 20.696], [6.455, 9.962, 21.188], [9.017, 4.588, 14.16], [6.457, 6.151, 22.707], [6.026, 3.226, 15.036], [8.211, 3.296, 20.698], [8.208, 5.824, 20.896], [10.0, 0.711, 17.478], [8.275, 8.62, 18.575], [4.704, 2.051, 22.28], [4.708, 7.297, 22.286], [9.956, 6.149, 22.712], [9.957, 4.71, 21.184], [6.497, 4.472, 19.12], [1.207, 7.296, 22.291], [7.93, 4.41, 16.853], [6.458, 8.593, 22.66], [1.013, 9.854, 16.993], [4.706, 8.549, 20.704], [6.453, 0.904, 22.709], [5.084, 0.356, 18.272], [5.334, 1.581, 14.094], [3.187, 1.81, 14.496], [0.845, 1.252, 15.176], [6.008, 5.908, 14.536], [7.134, 0.267, 11.045], [8.606, 2.015, 16.748], [3.846, 1.898, 17.596], [2.866, 4.228, 19.074], [6.95, 9.617, 15.38], [3.1, 9.516, 15.379], [2.518, 0.689, 16.339], [7.94, 2.984, 15.136]]}, "structure_after_r2SCAN": {"cell_angstrom": [10.5, 10.5, 28.0], "elements": "O O O Si O O Si O O Si Si Si O O Si Si O Si O Si O Si Si Si O O Si O Si O O O Si Si O O Si O O Si O O Si O O O O O O O O O O Si O Si Si O O Si O O O O O O O O Si O O O O O O O Hf Hf Hf Hf Hf Hf O Hf O Hf O O O O Hf O Hf O O O Hf O O Hf O O O O O O Hf Hf O O O O Hf Hf O O O O O O O O O O Hf O O O O O Hf Hf Hf Hf O Hf O Hf O O O O O Hf Zr O O O O O O O Zr O Zr Zr", "tags": "100100001000001110111101111100100010100001000010111100110001100001110101211222212111111212221122221122111111212121212111212221212211222212121221111111111111", "positions_angstrom": [[8.395, 10.194, 16.419], [1.394, 6.51, 7.543], [8.62, 4.161, 5.285], [0.926, 5.754, 10.714], [8.257, 10.079, 8.825], [5.277, 7.773, 5.757], [3.845, 8.242, 6.325], [9.301, 0.424, 6.724], [4.433, 5.993, 9.826], [4.896, 7.31, 9.036], [1.675, 0.043, 8.911], [8.517, 4.153, 8.413], [9.757, 8.275, 7.457], [2.667, 0.768, 7.874], [7.255, 9.432, 10.067], [6.941, 1.846, 11.12], [1.106, 3.723, 13.571], [6.628, 7.547, 6.611], [2.125, 4.8, 10.14], [1.489, 10.33, 11.946], [4.174, 3.082, 10.099], [1.7, 6.389, 16.086], [4.367, 3.67, 6.328], [3.742, 9.146, 13.874], [8.316, 8.46, 10.861], [10.17, 4.814, 11.401], [8.548, 4.408, 11.298], [10.504, 9.629, 11.994], [2.022, 5.938, 6.16], [6.277, 7.185, 8.178], [8.077, 8.904, 13.4], [3.202, 4.806, 6.194], [3.911, 0.792, 6.863], [8.727, 9.536, 7.375], [6.555, 2.303, 9.605], [3.847, 7.892, 7.929], [9.222, 8.672, 12.2], [3.892, 2.138, 5.905], [4.679, 3.568, 7.917], [0.535, 7.675, 8.263], [0.061, 2.708, 6.454], [8.228, 2.802, 11.568], [7.195, 4.681, 5.956], [7.486, 8.92, 6.543], [1.434, 8.998, 8.507], [0.747, 5.16, 5.443], [0.38, 6.942, 15.265], [3.81, 9.864, 6.083], [0.294, 6.883, 9.705], [5.75, 8.666, 9.916], [5.147, 10.014, 13.653], [1.277, 1.34, 12.471], [7.202, 4.192, 7.494], [10.064, 4.243, 6.105], [7.55, 5.224, 12.245], [3.723, 4.611, 10.564], [5.148, 2.332, 8.846], [7.341, 6.294, 5.895], [0.371, 0.977, 8.71], [1.452, 2.197, 13.821], [2.083, 10.514, 10.449], [2.702, 7.331, 5.571], [9.688, 4.899, 7.556], [8.979, 2.593, 8.53], [5.714, 4.137, 5.478], [1.558, 6.378, 12.059], [4.041, 4.831, 12.162], [8.19, 4.842, 9.792], [9.943, 1.676, 7.578], [2.444, 5.681, 14.82], [5.21, 1.019, 7.859], [2.626, 9.52, 12.73], [9.818, 1.402, 22.286], [5.431, 0.687, 15.957], [1.232, 2.1, 17.374], [1.068, 3.796, 20.27], [2.821, 5.213, 20.751], [1.068, 2.55, 21.858], [8.074, 7.795, 21.861], [0.554, 5.625, 13.584], [6.32, 5.214, 20.751], [7.888, 3.573, 18.154], [5.687, 2.068, 12.1], [9.435, 6.322, 16.885], [8.238, 7.186, 15.531], [1.314, 8.944, 18.096], [9.811, 10.307, 18.648], [8.079, 9.044, 20.278], [4.05, 7.559, 13.77], [1.07, 6.323, 20.471], [9.821, 10.459, 20.764], [1.072, 9.045, 20.278], [0.851, 3.779, 18.258], [10.094, 7.892, 17.887], [9.824, 9.091, 22.24], [2.82, 9.093, 22.234], [8.069, 2.548, 21.856], [2.818, 3.845, 22.226], [9.61, 2.498, 18.494], [4.535, 4.06, 17.988], [9.819, 3.844, 22.231], [4.569, 1.075, 20.467], [6.092, 8.526, 16.216], [7.713, 7.16, 17.95], [6.509, 10.219, 18.642], [4.65, 5.374, 16.417], [6.353, 6.546, 16.563], [4.326, 5.606, 14.0], [4.571, 6.327, 20.463], [0.831, 5.162, 16.776], [6.317, 3.844, 22.222], [3.023, 10.37, 18.243], [2.818, 10.461, 20.76], [7.964, 6.635, 13.651], [2.824, 6.65, 22.279], [6.141, 2.511, 18.202], [8.072, 1.071, 20.472], [2.267, 7.432, 17.154], [7.212, 1.43, 14.247], [9.606, 5.017, 18.571], [2.819, 1.405, 22.282], [9.698, 7.185, 12.69], [1.067, 1.073, 20.473], [4.567, 3.801, 20.268], [6.319, 10.462, 20.759], [9.132, 4.947, 14.222], [6.321, 6.651, 22.278], [5.699, 3.601, 14.526], [8.075, 3.795, 20.27], [8.072, 6.324, 20.467], [9.904, 1.126, 16.98], [8.16, 9.075, 18.153], [4.568, 2.55, 21.852], [4.572, 7.797, 21.857], [9.82, 6.649, 22.283], [9.821, 5.21, 20.756], [6.259, 5.064, 18.592], [1.071, 7.796, 21.862], [7.725, 4.842, 16.486], [6.322, 9.093, 22.231], [0.854, 10.11, 16.63], [4.57, 9.049, 20.275], [6.317, 1.404, 22.28], [5.032, 0.819, 17.855], [5.136, 1.716, 13.939], [3.028, 1.972, 14.367], [0.627, 1.509, 15.038], [6.179, 6.217, 14.453], [7.178, 0.246, 11.037], [8.469, 2.491, 16.326], [3.771, 2.335, 17.215], [2.736, 4.683, 18.635], [6.933, 9.868, 15.003], [3.111, 9.7, 15.255], [2.446, 0.866, 16.186], [7.701, 3.419, 14.761]]}, "run_times": ["melt and quench of 2 cells with the learned potential PET-MAD, 64 runs (156 atoms): 1,876 to 5,556 s each on 4 vCPUs (AMD EPYC, Intel Xeon).", "r²SCAN relaxation, 128 runs (156 atoms): 100 to 693 s each on 16 vCPUs (AMD EPYC, Intel Xeon).", "HSE06 single point, 4 runs (156 atoms): 367 to 879 s each on 16 vCPUs (AMD EPYC, Intel Xeon)."]}